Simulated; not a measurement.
{"subject": "Diffusion of one Cu adatom on Ru(0001) with In in a quarter of its top layer", "series": ["Adatoms on Ru(0001) with In in a quarter of its top layer, in which the adatom changes", "Cu adatoms on Ru(0001), with a solute in a quarter of its top layer, in which the solute changes"], "substrate": "The cell has In₄Ru₆₀ and one adatom, in 10.76 × 10.76 Å at 60°, and is 21.9 Å high. It was cut from the hcp crystal (a = 2.691 Å in PBEsol, and r²SCAN+rVV10's c/a of 1.577), with close-packed rows along x, and its lowest 32 atoms are held. The added element's arrangement is a chosen model, p(2×2), and wasn't compared with others, such as mixed, clustered or misfitted ones. The clean slab was relaxed in each semilocal method, also from one random shake, after which it distorted by up to 0.12 Å in RPBE (which lowers the cell by 0.02 eV). Each method keeps its own lowest structure, and the others' began from r²SCAN+rVV10's. No other reconstruction was tried, whatever the real face does.", "method": {"PBEsol": "Plane-wave PAW in the DFT code, with a cutoff of 420 eV (the middle of a smooth one), 3 × 3 k-points centred on Γ, Gaussian smearing of 0.15 eV extrapolated to zero, and a dipole correction. Sites and saddles were run without spin, unless a test of each found a lower magnetic state. Each site and saddle is converged to 0.03 eV/Å on DFT's own forces, and each saddle's DFT curvature along its path is negative or nearly zero, unless a doubt says otherwise. Forces had an SCF tolerance of 1e-6 eV an atom, which is looser than the default. Each energy had the default, and the program's search for lower electronic states. In a magnetic slab that search keeps the order of the slab's moments.", "r²SCAN+rVV10": "Converged in the same way at its own lattice constant (+0.2%), with a cutoff of 450 eV. Its points began at PBEsol's, and it had no search of its own for other sites or paths.", "RPBE": "Converged in the same way at its own lattice constant (+1.6%), with a cutoff of 420 eV. Its points began at PBEsol's, and it had no search of its own for other sites or paths.", "search": "The learned potential PET-MAD-S v1.6.0 and then PET-OMAD-S v1.0.0, corrected to this case's 15 PBEsol points, proposed the structures. From 9 unlike places it found 2 sites and traced 1 path between sites, and 5 exchanges with one surface atom, of which DFT followed the lowest if it came within about 0.6 eV of the hops. Every energy here is DFT's, but which sites a saddle joins, and the stability of each point in other directions, rest on that corrected potential. An exchange that DFT didn't follow can still end far below the adatom's lowest site.", "left_out": "The energies have no zero-point or thermal part, and no spin–orbit coupling. The cell is neutral, and the surface has no defects but those named."}, "known_errors": ["No measurement on a strained, capped, alloyed or partly covered metal was compared. Against 87 measured barriers on flat faces, mostly of metals, r²SCAN+rVV10's median error is 26% (0.08 eV), more often too high than too low, which misses our mark of 20%. Between cases that share an adatom or a substrate and differ by over 0.1 eV, it has the right order in 169 of 186 pairs, with a mean error of 47% of the mean difference. The measurements have errors too, and those of different laboratories sometimes differ severalfold. On the 67 that all three have, the median errors are 25% in r²SCAN+rVV10, 26% in PBEsol and 19% in RPBE.", "Against 26 measured adsorption energies of metal atoms, nearly all on metals, r²SCAN+rVV10's median error is 26% (0.53 eV; always guessing the measured median gives 15%), and it binds too strongly in 21. That misses our mark of 10%.", "A harder search from other starts, begun on another potential, was made for 24 random cases of this sort. It changed none of 31 barriers by over 0.03 eV, and 2 more had a value in only one of the searches. Rearranged structures are only met by chance, and it met one over 0.1 eV below the usual search's lowest in 1 of those cases. In one its lowest site was 1.6 eV (20%) higher.", "In 15 random cases on flat metals, two more layers with a finer k-mesh and more vacuum changed barriers by a mean of 0.01 eV (2% of their mean size) and at most 0.03 eV, and adsorption energies by a mean of 0.04 eV (1% or less of their mean size) and at most 0.14 eV. In 1 case the larger cell gave no barrier. In one more the two cells' lowest sites were unlike structures, 2.8 eV apart.", "In 11 random cases on flat metals, a wider cell changed barriers by a mean of 0.01 eV (3% of their mean size) and at most 0.07 eV, and adsorption energies by a mean of 0.04 eV (1% of their mean size) and at most 0.11 eV. In one more the two cells' lowest sites were unlike structures, 1.1 eV apart."], "meanings": "An adsorption energy is from the clean slab and the free atom, and is negative where the atom binds. A barrier for hopping is the highest saddle on the lowest route that was found from the adatom's lowest site to a copy of it, less that site's energy. A structure counts as rearranged, and not as a site, if an atom of the slab has left its place, or if the adatom lies over 2 Å below where it would touch the slab from above (by covalent radii).", "doubts": ["Some of these results are doubtful; see the notes after them."], "energies_eV": {"barrier for hopping, in the easiest direction": {"PBEsol": 0.634, "r²SCAN+rVV10": 0.604, "RPBE": 0.536}, "adsorption energy": {"PBEsol": -3.538, "r²SCAN+rVV10": -3.527, "RPBE": -2.694}}, "agreement_between_methods": ["The barrier for hopping spans 0.098 eV among these 3 methods, or 17% of their mean size.", "The adsorption energy spans 0.844 eV among these 3 methods, or 26% of their mean size.", "They agree on the sign of each energy that more than one of them gives."], "rates_per_second": {"about": "At 25, 100, 250 and 400 °C, for crossing one copy of that saddle from the site that its barrier counts from, by transition-state theory with no tunnelling or recrossing. Every method takes PBEsol's prefactors, which treat the adatom alone, on a held slab, as a quantum harmonic oscillator. The prefactors haven't been checked against measurements, and an error of 0.1 eV in a barrier changes a rate 49-fold at 25 °C and 5.6-fold at 400 °C.", "hopping, in the easiest direction": {"prefactor": "2.3e12, 2.3e12, 2.3e12, 2.3e12 (from vibrations of 2.3, 2.7 and 5.7 THz at the site, and 2.6 and 6.0 THz across the saddle)", "PBEsol": "4.4e1, 6.2e3, 1.8e6, 4.1e7", "r²SCAN+rVV10": "1.4e2, 1.6e4, 3.4e6, 6.8e7", "RPBE": "2.0e3, 1.3e5, 1.6e7, 2.2e8", "fastest_over_slowest": "45, 21, 8.8, 5.4"}}, "routes_in_PBEsol": {"barrier for hopping, in the easiest direction": "Routes of this height span the whole plane. On the corrected potential one of them has 2 moves, of 3.1 and 3.1 Å, and advances by (-2.7, 4.7) Å."}, "sites_and_saddles_in_PBEsol": {"lowest site": {"place": "an fcc hollow (above no atom of the second layer)", "nearest_neighbours_A": "2 Ru at 2.51, 1 Ru at 2.54", "height_over_the_clean_slab's_outermost_atom_A": 1.3, "most_displaced_atom_of_the_slab": "In, by 0.11 Å", "adatom's_Bader_charge_e": 0.01, "adatom's_Hirshfeld_moment_muB": 0.0, "change_in_the_work_function_eV": -0.26, "atoms_around_the_adatom_A": "Cu 0.00 0.00 0.00; Ru -0.12 -1.59 -1.93; Ru 1.32 0.90 -1.93; Ru -1.39 0.80 -1.97; In 2.56 -1.48 -1.26; In -2.81 -1.48 -1.28; In -0.12 3.18 -1.29"}, "saddle of the hop": {"energy_over_the_lowest_site_eV": 0.634, "place": "0.7 Å from a bridge", "nearest_neighbours_A": "1 Ru at 2.33, 1 In at 2.63", "height_over_the_clean_slab's_outermost_atom_A": 1.51, "most_displaced_atom_of_the_slab": "In, by 0.14 Å", "adatom's_Bader_charge_e": 0.02, "adatom's_Hirshfeld_moment_muB": 0.0, "change_in_the_work_function_eV": -0.34, "adatom's_rough_share_of_the_motion_along_the_path": 0.97, "atoms_around_the_adatom_A": "Cu 0.00 0.00 0.00; Ru 0.65 0.08 -2.24; In -2.14 -0.03 -1.53; Ru -0.62 -2.28 -2.13; Ru -0.71 2.30 -2.15; In 3.28 -0.03 -1.46; Ru 1.99 -2.36 -2.17; Ru 2.09 2.38 -2.15"}, "other site 1": {"energy_over_the_lowest_site_eV": 0.061, "place": "an hcp hollow (above an atom of the second layer)", "nearest_neighbours_A": "1 Ru at 2.49, 1 Ru at 2.50, 1 Ru at 2.51", "height_over_the_clean_slab's_outermost_atom_A": 1.26, "most_displaced_atom_of_the_slab": "In, by 0.11 Å", "adatom's_Bader_charge_e": 0.02, "adatom's_Hirshfeld_moment_muB": 0.0, "change_in_the_work_function_eV": -0.26, "atoms_around_the_adatom_A": "Cu 0.00 0.00 0.00; Ru 1.35 -0.80 -1.92; Ru -0.13 1.61 -1.91; Ru -1.46 -0.71 -1.91; In 2.54 1.61 -1.21; In -0.15 -3.04 -1.22; In -2.84 1.61 -1.26; Ru -0.06 0.02 -3.96"}}, "clean_surface": {"work_function_eV": {"PBEsol": 4.7, "r²SCAN+rVV10": 4.74, "RPBE": 4.4}, "largest_Hirshfeld_moment_of_an_atom_muB": {"PBEsol": 0.0, "r²SCAN+rVV10": 0.62, "RPBE": 0.0}}, "free_atom": {"moment_muB": {"PBEsol": 1.0, "r²SCAN+rVV10": 1.0, "RPBE": 1.0}}, "notes_on_the_results": {"doubts": ["The clean slab is magnetic in r²SCAN+rVV10 (up to 0.62 μB on an atom), but not in PBEsol and RPBE. That magnetism may be an error of the functional, which its values then carry."]}, "run_times": ["r²SCAN+rVV10 relaxation of a bulk metal in the DFT code (2 atoms): 12 s on 8 vCPUs (AMD EPYC).", "r²SCAN+rVV10 relaxation of a clean slab (64 atoms): 971 s on 16 vCPUs (AMD EPYC).", "PBEsol relaxation of a bulk metal in the DFT code (2 atoms): 8 s on 8 vCPUs (AMD EPYC).", "PBEsol relaxation of a clean slab, 2 runs (64 atoms): 38 to 238 s each on 16 vCPUs (AMD EPYC).", "search for sites and paths on the learned potential PET-MAD-S v1.6.0 (65 atoms): 437 s on 8 vCPUs (AMD EPYC).", "PBEsol single points that steer the search in the DFT code, 3 runs (65 atoms): 63 to 134 s each on 16 vCPUs (Intel Xeon).", "search for sites and paths on the learned potential PET-OMAD-S v1.0.0, corrected to the DFT points so far, 2 runs (65 atoms): 117 to 258 s each on 8 vCPUs (Intel Xeon).", "PBEsol points that settle a minimum, and its search for lower states, in the DFT code, 2 runs (65 atoms): 422 to 500 s each on 16 vCPUs (AMD EPYC, Intel Xeon).", "PBEsol points that settle a saddle, and its search for lower states, in the DFT code (65 atoms): 489 s on 16 vCPUs (Intel Xeon).", "PBEsol single point of a clean slab, with the search for lower states, in the DFT code (64 atoms): 181 s on 16 vCPUs (AMD EPYC).", "PBEsol states of a free atom in the DFT code (1 atoms): 11 s on 8 vCPUs (AMD EPYC).", "PBEsol single points for the adatom's vibrations in the DFT code, 2 runs (65 atoms): 130 to 167 s each on 16 vCPUs (AMD EPYC).", "r²SCAN+rVV10 single point of a clean slab, with the search for lower states, in the DFT code (64 atoms): 261 s on 16 vCPUs (AMD EPYC).", "r²SCAN+rVV10 states of a free atom in the DFT code (1 atoms): 31 s on 8 vCPUs (AMD EPYC).", "r²SCAN+rVV10 points that settle a minimum, and its search for lower states, in the DFT code, 2 runs (65 atoms): 400 to 573 s each on 16 vCPUs (AMD EPYC).", "r²SCAN+rVV10 points that settle a saddle, and its search for lower states, in the DFT code (65 atoms): 1,406 s on 16 vCPUs (Intel Xeon).", "RPBE relaxation of a bulk metal in the DFT code (2 atoms): 8 s on 8 vCPUs (AMD EPYC).", "RPBE relaxation of a clean slab, 2 runs (64 atoms): 54 to 246 s each on 16 vCPUs (AMD EPYC).", "RPBE single point of a clean slab, with the search for lower states, in the DFT code (64 atoms): 253 s on 16 vCPUs (AMD EPYC).", "RPBE states of a free atom in the DFT code (1 atoms): 11 s on 8 vCPUs (AMD EPYC).", "RPBE points that settle a minimum, and its search for lower states, in the DFT code, 2 runs (65 atoms): 200 to 216 s each on 16 vCPUs (AMD EPYC).", "RPBE points that settle a saddle, and its search for lower states, in the DFT code (65 atoms): 359 s on 16 vCPUs (AMD EPYC)."]}